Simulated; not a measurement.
{"formula": "Ba5Ru2O9Br2", "space_group": "P6_3/mmc", "property": "electric field gradients and quadrupole couplings", "method": {"name": "r²SCAN", "program": "dft", "known_error": "In our tests on 74 crystals, none a known magnet or with a U, 83 quadrupole couplings lay typically 10% from the measured ones, but small ones can be far off, and in four salts with nearly degenerate d orbitals Fe's Mössbauer splittings were mostly 1.6 to 3 times too large."}, "notes": ["The gradients are for atoms at rest. Vzz is the tensor's principal value of largest size. A coupling is the size of eQVzz/h, for the isotope's tabulated quadrupole moment Q (Stone, IAEA, INDC(NDS)-0833, 2021). A site's number counts its element's sites in the structure's order.", "The gradients are those of the magnetic state, whose order, uneven filling of the orbitals or slight distortion can give a site a gradient or an asymmetry that the structure's symmetry forbids. Where it makes a site's atoms differ, the largest is given. An NQR line leaves out the hyperfine field of that order, which would split it.", "The remaining notes are on the crystal's structure and ground state.", "r²SCAN can choose the wrong magnetic order, or give one to a crystal that really has none."], "caution": "The crystal's structure or ground state is in some doubt; see the notes after the results.", "structure": {"cell": {"a": 5.847, "c": 25.781}, "sites": [["Ba", "2c", "1/3", "2/3", 0.25], ["Ba", "4f", "1/3", "2/3", 0.0873], ["Ba", "4f", "1/3", "2/3", 0.6735], ["Ru", "4e", 0, 0, 0.1955], ["O", "6h", 0.8493, 0.6986, 0.25], ["O", "12k", 0.1598, 0.3196, 0.1588], ["Br", "4f", "1/3", "2/3", 0.546]], "relaxed_in": "r²SCAN", "starting_structure": "a calculated one from the Materials Project"}, "values": {"sites": {"Ba1": {"Vzz_1e21_V_per_m2": -0.7, "asymmetry": 0.17, "isotope": "137Ba", "quadrupole_coupling_size_MHz": 3.98, "highest_NQR_line_MHz": 2.0}, "Ba2": {"Vzz_1e21_V_per_m2": -12.2, "asymmetry": 0.01, "isotope": "137Ba", "quadrupole_coupling_size_MHz": 69.6, "highest_NQR_line_MHz": 34.8}, "Ba3": {"Vzz_1e21_V_per_m2": 2.14, "asymmetry": 0.02, "isotope": "137Ba", "quadrupole_coupling_size_MHz": 12.2, "highest_NQR_line_MHz": 6.12}, "Ru": {"Vzz_1e21_V_per_m2": -0.95, "asymmetry": 0.09, "isotope": "101Ru", "quadrupole_coupling_size_MHz": 10.5, "highest_NQR_line_MHz": 3.16}, "O1": {"Vzz_1e21_V_per_m2": -5.83, "asymmetry": 0.07, "isotope": "17O", "quadrupole_coupling_size_MHz": 3.61, "highest_NQR_line_MHz": 1.08}, "O2": {"Vzz_1e21_V_per_m2": 6.12, "asymmetry": 0.28, "isotope": "17O", "quadrupole_coupling_size_MHz": 3.79, "highest_NQR_line_MHz": 1.12}, "Br": {"Vzz_1e21_V_per_m2": 0.04, "asymmetry": 0.29, "Vzz_axis": "along c (towards a neighbouring Ba)", "isotope": "79Br", "quadrupole_coupling_size_MHz": 0.298, "highest_NQR_line_MHz": 0.151}}}, "ground_state": {"method": "r²SCAN", "program": "dft", "energy_above_hull_meV_per_atom": 0, "magnetic_order": "antiferromagnetic"}, "notes_on_the_results": {"notes": ["By Löwdin's projections, Br's p orbital along the axis of Vzz holds 1.80 electrons, and the two across it 1.84 each on average. These counts move charge from anions to cations, so they compare only between sites with like neighbours, and to about 0.03 electron. In our tests an imbalance of under 0.2 electron followed the gradient poorly.", "The remaining notes are on the crystal's structure and ground state.", "Against the structure on which the magnetic orders were first compared, the lowest one's relaxation shifts atoms by up to 0.13 Å.", "Without a U, the gap in r²SCAN of a compound with moments on an open d shell can be several times too narrow.", "The ground state leaves out spin–orbit coupling, which is strong on Ru, and can change or remove the moments, and with them the order and any gap."]}, "run_times": {"this_property": ["r²SCAN single point with electric field gradients (72 atoms, 30 k-points, spin-polarised): 3.6 min on 16 vCPUs (AMD EPYC).", "r²SCAN single point (72 atoms, 30 k-points, spin-polarised): 4.5 min on 16 vCPUs (AMD EPYC).", "Together these used 2.2 vCPU-hours."]}}